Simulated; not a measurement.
{"formula": "MnFePt2", "space_group": "Cmmm", "property": "relaxed structure and formation energy", "method": {"name": "r²SCAN", "program": "our DFT code", "known_error": "On magnetic metals in our tests, it missed measured formation enthalpies by 0.08 eV per atom and volumes by 2% on average. Its competing phases and elements may have used any of our builds. Put on one zero, their energies agreed within 0.13 meV per atom in nine of ten, but about one magnetic run in fifty ended in another state."}, "notes": ["A learned potential took the relaxation's first steps, and DFT finished it. No distortion of lower symmetry was looked for, except any that an order of spins or orbitals brings, so the crystal may be unstable against one.", "The values with spin–orbit coupling rest on a further run, with no atom moved and the spins started along c. All the others leave it out. In our tests on six compounds, our DFT code and VASP differed by 0.01 eV per atom on average in the coupling's effect on the formation energy.", "The hull is built from a list of measured and predicted phases of these elements, in the same method. Most of those were relaxed by a learned potential and then loosely by DFT, which in a few left the potential's cell as it was.", "In our tests the cohesive energies of 22 transition metals missed by 0.4 eV per atom on average, and a compound carries its elements' errors in proportion.", "The states at the Fermi level are averaged over about 0.1 eV.", "The formation energy is relative to antiferromagnetic δ-Mn (lower in r²SCAN than its usual form), ferromagnetic bcc Fe and fcc Pt.", "r²SCAN puts the magnetic metals Cr, Fe and Co too low in energy beside many of their compounds, so one that has been made can seem unstable, most of all where that element is among its competing phases. In our tests, the formation energies of CoSb, Co₂P, Zr₂Co, HfCo₂, FeGe, FeSi and Cr₃Si lay about 0.1 to 0.2 eV per atom above measured ones, but those of Pt's alloys with Cr or Fe (CrPt₃, FePt, FePt₃ and Fe₃Pt) lay about as far below.", "r²SCAN can give a metal moments that are too large, or that the real one lacks, and can choose the wrong order."], "structure": {"cell": {"a": 5.615, "b": 7.268, "c": 2.804}, "sites": [["Mn", "2a", 0, 0, 0], ["Fe", "2b", 0.5, 0, 0], ["Pt", "4f", 0.25, 0.25, 0.5]], "relaxed_in": "r²SCAN", "before_relaxation": {"source": "a calculated one from the Alexandria database", "space_group": "Cmmm", "cell": {"a": 5.634, "b": 7.336, "c": 2.81}, "sites": [["Mn", "2a", 0, 0, 0], ["Fe", "2b", 0.5, 0, 0], ["Pt", "4f", 0.25, 0.25, 0.5]]}}, "values": {"formation_energy_eV_per_atom": -0.517, "energy_above_hull_meV_per_atom": 33, "cohesive_energy_eV_per_atom": 5.33, "band_gap_eV": 0.0, "states_at_fermi_level_per_eV_per_atom": 0.51, "unenhanced_sommerfeld_coefficient_mJ_per_K2_per_mol_of_atoms": 1.19, "density_g_per_cm3": 14.54, "volume_Å3_per_atom": 14.3, "magnetic_order": "antiferromagnetic", "kind_of_order_is_decided_in_this_method": true, "net_moment_μB_per_formula_unit": 0.0, "formation_energy_with_spin_orbit_eV_per_atom": -0.499, "band_gap_with_spin_orbit_eV": 0.0, "states_at_fermi_level_with_spin_orbit_per_eV_per_atom": 0.51, "dimensions_of_bonding": 3, "is_polar": false, "nearest_neighbours_Å": {"Fe–Pt": 2.69, "Mn–Pt": 2.69}, "neighbours": {"Mn": "8 Pt at 2.69 Å, 2 Mn at 2.80 Å and 2 Fe at 2.81 Å [cuboctahedron]", "Fe": "8 Pt at 2.69 Å, 2 Fe at 2.80 Å and 2 Mn at 2.81 Å [cuboctahedron]", "Pt": "4 Mn at 2.69 Å, 4 Fe at 2.69 Å and 4 Pt (2 at 2.80 and 2 at 2.81 Å) [cuboctahedron]"}, "lowest_mixture_of_other_formulas": [{"formula": "FePt", "space_group": "P4/mmm", "share_of_atoms": 0.5, "formation_energy_eV_per_atom": -0.341, "structure_is_from": "the Materials Project"}, {"formula": "MnPt", "space_group": "P4/mmm", "share_of_atoms": 0.5, "formation_energy_eV_per_atom": -0.76, "structure_is_from": "the Materials Project"}], "energy_above_that_mixture_meV_per_atom": 33}, "notes_on_the_results": {"notes": ["Another structure of this formula, one from the Materials Project in space group P4/mmm, lies 15 meV per atom below the crystal. That structure has a formation energy of −0.532 eV per atom and 14.3 Å³ per atom, and is listed with 4 atoms in its primitive cell. On its own mesh of k-points, that structure's gap is zero in r²SCAN."]}, "run_times": {"relaxation_and_ground_state": ["The learned potential PET-OMat, first guess at the structure, which DFT may not use (4 atoms): 15 s on 4 vCPUs (Intel Xeon).", "Our DFT code, r²SCAN single point, 12 runs (spin-polarised): from 8 s (4 atoms, 144 k-points) to 46 s (8 atoms, 384 k-points, light settings) on 4 vCPUs (Intel Xeon), summing to 4.5 min.", "Our DFT code, r²SCAN single point, 4 runs (spin-polarised): from 12 s (8 atoms, 432 k-points, light settings) to 31 s (8 atoms, 810 k-points) on 16 vCPUs (Intel Xeon), summing to 79 s.", "Our DFT code, r²SCAN relaxation, 5 runs (spin-polarised): from 14 s (4 atoms, 640 k-points, 6 steps) to 41 s (4 atoms, 3,744 k-points, 7 steps) on 16 vCPUs (Intel Xeon), summing to 1.9 min.", "Our DFT code, r²SCAN single point (8 atoms, 384 k-points, spin-polarised, light settings): 48 s on 4 vCPUs (Intel Xeon).", "Our DFT code, r²SCAN single point with band energies (8 atoms, 810 k-points, bands at 298 k-points, spin-polarised): 30 s on 16 vCPUs (Intel Xeon).", "Our DFT code, r²SCAN single point with density of states (8 atoms, 245 k-points, 1,960-point k-mesh for the density of states, spin-polarised): 14 s on 16 vCPUs (Intel Xeon).", "Our DFT code, r²SCAN+SOC single point with density of states (8 atoms, 245 k-points, 1,960-point k-mesh for the density of states): 67 s on 16 vCPUs (Intel Xeon).", "Together these used 1.7 vCPU-hours."]}}